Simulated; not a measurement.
{"step": "CH3CH(CH2)NC* → CH3C(CH2)NC* + H*", "face": "Ni(111)", "about": "Part of a network of reactions for the thermal atomic layer deposition of Ni on itself. The slab was cut from the crystal at rev-vdW-DF2's lattice (a = 3.497 Å), and is 6.1 Å thick, with its lowest 50% of atoms held. It's a magnet in rev-vdW-DF2, with up to 0.7 μB on an atom, and the learned potentials that proposed its structures take no spin. In rev-vdW-DF2's tests of this slab with Cl, CO and an adatom, a finer k-mesh than the energies' moved an energy of adsorption by up to 0.01 eV (0.8%), a wider cell (where the site was the same) by 0.007 eV (0.4%), and more held layers by 0.01 eV (0.6%), where the percentages are of those energies' mean size. r²SCAN+rVV10 makes the clean slab a stronger magnet than rev-vdW-DF2 does (0.81 μB an atom against 0.65), and can stand apart on it: counted from CH₄ and H₂, it puts a C atom 0.48 eV higher, against at most 0.13 on the pure metals without spin.", "method": "Plane-wave PAW DFT in our DFT code. rev-vdW-DF2 made the structures and vibrations, from starts that learned potentials proposed, and r²SCAN+rVV10, optB88-vdW and RPBE are single points on those structures. optB88-vdW is close kin to rev-vdW-DF2, so their agreement shows little, and RPBE has no dispersion, so it binds large fragments too weakly. A star marks what is adsorbed. Each fragment is alone in its cell on a clean face, where a film that grows is crowded and rough. Energies are electronic, with no zero-point energy unless they say so. The slab is Ni64, with its lowest 32 atoms held, in a cell of 0.85 nm² by 25 Å, with a dipole correction. Its k-mesh is 2×2 shifted for structures and 3×3 shifted for energies, which are extrapolated from a Gaussian smearing of 0.2 eV. Each energy had a search for lower electronic states. rev-vdW-DF2's also tested for a magnet, and the other methods have spin only where it found one. Wavenumbers are with the slab held still, so by the reduced mass the stretch of a bond to one of its atoms is too low, by up to about half where that atom is much the lighter. Reactants and products are each at their lowest found, and apart, from runs that aren't among those timed here. Atoms count as bonded within 1.22 times the sum of their covalent radii plus 0.1 Å, and hollows of different stacking aren't told apart.", "search": "The learned potential PET-MAD began 18 scans and 40 guesses with the bonds half made, and refined the lowest, which it also tried at 24 other places. Another learned potential climbed from 32 copies of the lowest tops. DFT tried 4 of the lowest paths, and a lower one may exist. Moves between sites and conformers are taken to be faster than the step. One calculator jumped between all these structures, which is the likely cause of any warning on its trajectory's energy.", "known_errors": ["Against 15 barriers of small molecules on Ru, Rh, Ir and NiAl, derived from measurements (three are those of functionals that match molecular beams, one of them RPBE), the mean absolute error was 0.41 eV (46% of the mean size) in rev-vdW-DF2, 0.50 (55%) in r²SCAN+rVV10, 0.35 (39%) in optB88-vdW and 0.16 (18%) in RPBE. On average rev-vdW-DF2 put the 7 from the gas 0.56 eV (77%) too low, the 5 splittings on the surface 0.29 eV (31%) too low and the 3 recombinations 0.28 eV (22%) too high. In rev-vdW-DF2, 29 differences between them of over 0.2 eV (0.87 on average) were 58% off, and 86% had the right sign. So rev-vdW-DF2 missed our pass mark (0.2 eV and 25%, with differences under 50% off and 85% right in sign). RPBE met it. Trends between faces are barely tested. No measured case had a halogen, a precursor or a large ligand, or was on Mo or a silicide.", "A random 162 steps were searched again on PET-MAD alone, about three times as hard and from another seed. In rev-vdW-DF2 its top was over 0.1 eV lower (about 14% of a typical barrier) in 24, and that much higher in 11. Only 10 of the lower ones were converged saddles that lead to the products, and those were at most 0.5 eV lower.", "As a test of the program alone, VASP made r²SCAN+rVV10 single points on the same structures for 1099 steps of smaller fragments without spin. Its barriers differed from our DFT code's by a mean 0.004 eV (0.6% of their mean size), and by at most 0.03."], "outcome": "The top is a saddle that was converged on DFT's forces, with a negative curvature along its mode. DFT relaxations from its two sides gave the structures before and after it. Those could stop at 0.05 eV/Å, so either may be a shelf and no true minimum.", "top_above_the_reactants_eV": {"rev-vdW-DF2": 0.52, "r²SCAN+rVV10": 0.35, "optB88-vdW": 0.71, "RPBE": 0.82, "range": "0.47 eV, 78% of their mean size (0.36 eV without RPBE)"}, "reaction_energy_eV": {"rev-vdW-DF2": -0.3, "r²SCAN+rVV10": -0.43, "optB88-vdW": -0.18, "RPBE": 0.01, "range": "0.44 eV, 191% of their mean size (0.25 eV without RPBE)", "signs": "too near zero to tell"}, "rates": {"about": "By transition-state theory, at kT/h over the highest in free energy of the top and the two sides, with no tunnelling, diffusion or count of equivalent paths. Where two fragments meet, a constant is per site, and is to be multiplied by both coverages. The adsorbate's atoms vibrate harmonically on a rigid slab, with imaginary modes and those under 50 cm⁻¹ raised to that, which understates the entropy of what is loosely bound.", "°C": [200, 300, 400], "forward": {"rev-vdW-DF2_zero_point_change_to_the_top_eV": -0.16, "rev-vdW-DF2_prefactor_over_the_top_at_300_°C_per_s": "1.5e+12", "log10_rate_constant_per_s": {"rev-vdW-DF2": [8.3, 9.0, 9.5], "r²SCAN+rVV10": [10.1, 10.5, 10.8], "optB88-vdW": [6.3, 7.3, 8.1], "RPBE": [5.1, 6.4, 7.3], "range": [5.0, 4.1, 3.5], "range_without_RPBE": [3.8, 3.2, 2.7]}}, "backward": {"rev-vdW-DF2_zero_point_change_to_the_top_eV": -0.03, "rev-vdW-DF2_prefactor_over_the_top_at_300_°C_per_s": "4.6e+12", "log10_rate_constant_per_s": {"rev-vdW-DF2": [4.1, 5.7, 6.7], "r²SCAN+rVV10": [4.6, 6.0, 7.0], "optB88-vdW": [3.5, 5.1, 6.3], "RPBE": [4.3, 5.8, 6.9], "range": [1.1, 0.9, 0.7], "range_without_RPBE": [1.1, 0.9, 0.7]}}}, "in_rev-vdW-DF2": {"apart": {"CH3CH(CH2)NC*": "C to 3 Ni; C to 1 Ni", "CH3C(CH2)NC*": "C to 3 Ni; N to 1 Ni; C to 1 Ni; C to 2 Ni", "H*": "H to 3 Ni"}, "along_the_path": {"before": {"eV_against_the_top_on_the_structures_mesh": -0.48, "parting_C3–H4_Å": 1.11, "bonded": "C to 3 Ni; C to 2 Ni"}, "top": {"eV_against_the_top_on_the_structures_mesh": 0.0, "parting_C3–H4_Å": 1.42, "bonded": "C to 3 Ni; N to 1 Ni; C to 1 Ni; H to 1 Ni; C to 2 Ni"}, "after": {"eV_against_the_top_on_the_structures_mesh": -0.53, "parting_C3–H4_Å": 2.29, "bonded": "C to 3 Ni; N to 1 Ni; C to 1 Ni; H to 3 Ni; C to 2 Ni; H to 1 Ni"}}, "at_the_top": {"bonds_to_the_slab_Å": {"C1–Ni(s)": [1.86, 1.87, 1.94], "N2–Ni(s)": [2.18], "C3–Ni(s)": [2.13], "H4–Ni(s)": [1.6], "C5–Ni(s)": [2.1, 2.11]}, "own_bonds_Å": {"C1–N2": 1.29, "N2–C3": 1.45, "C3–C5": 1.49, "C3–C8": 1.52}, "bader_charge_e": -0.72, "bader_charges_e": {"C1": 0.25, "N2": -1.1, "C3": 0.26, "C5": -0.27, "C8": 0.04}, "work_function_eV": {"clean": 5.33, "with_it": 4.56}, "d_band_centre_of_the_bonded_atoms_when_clean_eV": -1.46, "moment_of_the_cell_μB": {"clean": 41.45, "with_it": 39.73}, "largest_move_of_a_slab_atom_Å": 0.17, "wavenumbers_cm-1": "737i 111 132 173 236 254 296 322 410 443 455 484 561 631 765 830 929 979 1003 1046 1140 1158 1317 1351 1424 1426 1438 1626 2667 2940 2945 3017 3032", "structure_Å": "C1 0.00 0.00 1.24; N2 -0.37 0.94 2.04; C3 -1.78 1.30 2.15; H4 -2.43 0.35 1.32; C5 -2.05 2.70 1.73; H6 -2.94 3.14 2.22; H7 -1.16 3.36 1.95; C8 -2.43 0.81 3.43; H9 -2.30 -0.28 3.55; H10 -3.51 1.03 3.41; H11 -1.98 1.33 4.29; Ni(s) -1.14 -0.81 -0.01; Ni(s) 1.33 -0.73 0.16; Ni(s) 0.18 1.48 -0.01; Ni(s) -2.41 1.41 0.12; Ni(s) -1.13 3.59 0.06"}}, "run_times": ["a search for a fragment's poses with the learned potential PET-MAD (75 atoms): 634 s on 16 vCPUs (Intel Xeon).", "a search for a step's saddles with the learned potential PET-MAD (75 atoms): 934 s on 16 vCPUs (Intel Xeon).", "rev-vdW-DF2 search for a saddle and its ends in our DFT code, with the learned potential PET-MAD choosing the steps, 2 runs (75 atoms): 845 to 2,116 s each on 16 vCPUs (AMD EPYC, Intel Xeon).", "rev-vdW-DF2 relaxation of a slab in our DFT code (64 atoms): 78 s on 16 vCPUs (AMD EPYC).", "rev-vdW-DF2 single point on a slab in our DFT code, with a search for lower electronic states, 3 runs (64 to 75 atoms): 123 to 237 s each on 16 vCPUs (AMD EPYC).", "r²SCAN+rVV10 single point on a slab in our DFT code, with a search for lower electronic states, 2 runs (64 to 75 atoms): 686 to 859 s each on 16 vCPUs (AMD EPYC, Intel Xeon).", "optB88-vdW single point on a slab in our DFT code, with a search for lower electronic states, 2 runs (64 to 75 atoms): 215 to 463 s each on 16 vCPUs (AMD EPYC, Intel Xeon).", "RPBE single point on a slab in our DFT code, with a search for lower electronic states, 2 runs (64 to 75 atoms): 187 to 272 s each on 16 vCPUs (AMD EPYC, Intel Xeon).", "searches for saddles and their ends with a learned potential, and not DFT (75 atoms): 7 s on one shared H100.", "rev-vdW-DF2 force constants of an adsorbate by finite differences in our DFT code, 2 runs (75 atoms): 741 to 2,173 s each on 16 vCPUs (AMD EPYC, Intel Xeon)."]}